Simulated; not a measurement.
{"formula": "ZnTe", "space_group": "F-43m", "property": "surface energy and band edges", "of": {"face": "(3 3 1)", "terminations": ["Te, with Zn at 0.35 Å beneath it as cut", "Zn, with Te at 0.35 Å beneath it as cut"]}, "method": {"name": "r²SCAN+rVV10 on a slab", "program": "dft"}, "notes": ["The cut breaks 7.4 Zn–Te (2.63 Å) bonds per nm², for the two new faces together.", "The slab's two sides differ, so its energy and stress are their means, and any pair of numbers is in the order of the terminations.", "The slab is bare and stoichiometric. A learned potential (PET-OMat) chose its cut.", "The values leave out spin–orbit coupling.", "The remaining notes are on the crystal's structure and ground state.", "The gap in r²SCAN+rVV10 is typically 20 to 30% too narrow, by our tests.", "With spin–orbit coupling a gap in r²SCAN+rVV10 is usually too narrow, so it needn't be nearer the real one than the gap without."], "caution": "Some of these results are doubtful; see the notes after them.", "values": {"mean_surface_energy_J_per_m2": null, "ionisation_energy_eV": null, "electron_affinity_eV": null}, "structure": {"cell": {"a": 6.082}, "sites": [["Zn", "4a", 0, 0, 0], ["Te", "4c", 0.25, 0.25, 0.25]], "relaxed_in": "r²SCAN+rVV10", "starting_structure": "a measured one from the Crystallography Open Database", "slab": {"atoms": 30, "thickness_A": 20.9, "surface_cell": {"a": 4.3, "b": 9.62, "gamma": 77.1}}}, "measured": ["The measured electron affinity is 3.53 eV, at room temperature (quoted by Devi et al., Beilstein Journal of Nanotechnology, 2025).", "A measured value depends on the face, and on how clean and flat the surface was."], "ground_state": {"method": "r²SCAN+rVV10", "program": "dft", "energy_above_hull_meV_per_atom": 0, "magnetic_order": "none"}, "notes_on_the_results": {"notes": ["As cut, the slab has an electric field inside, from a polar cut or from charge that passes between its sides, and it wasn't relaxed. Another termination of this face needn't have one. Such a field tilts a slab's levels, and makes its energy depend on its thickness. So its figures are unreliable, and none is given as a value."], "on_the_method": {"known_error": "None applies, since it gives no value."}}, "run_times": {"this_property": ["The learned potential PET-OMat, first guess at the structure, which DFT may not use (2 atoms): 12 s on 4 vCPUs (AMD EPYC).", "The learned potential PET-OMat, screening and relaxations of candidate slabs, 4 runs (at most 128 atoms): from 23 s (1 face) to 54 s (7 faces) on 16 vCPUs (AMD EPYC), summing to 2.5 min.", "r²SCAN+rVV10 relaxation in a fixed cell, 4 runs (cell with vacuum): from 40 s (14 atoms, 12 k-points, 3 steps) to 1.8 min (20 atoms, 12 k-points, 5 steps) on 16 vCPUs (AMD EPYC), summing to 4.7 min.", "r²SCAN+rVV10 single point, 10 runs: from 3 s (2 atoms, 240 k-points) to 63 s (20 atoms, 16 k-points, cell with vacuum) on 4 vCPUs (AMD EPYC), summing to 3.5 min.", "r²SCAN+rVV10 single point, 9 runs: from 20 s (4 atoms, 2,226 k-points) to 8.6 min (30 atoms, 78 k-points, cell with vacuum) on 16 vCPUs, summing to 21 min.", "r²SCAN+rVV10 single point (72 atoms, 42 k-points, cell with vacuum): 15 min on 32 vCPUs (AMD EPYC).", "r²SCAN+rVV10 single point with band energies, 2 runs (cell with vacuum): 34 s (20 atoms, 20 k-points, bands at 26 k-points) and 65 s (28 atoms, 16 k-points, bands at 16 k-points) on 16 vCPUs (AMD EPYC).", "r²SCAN+rVV10 single point with band energies, 2 runs (2 atoms, bands at 1 k-point): 2 s (6×6×6 k-mesh) and 2 s (5×5×5 k-mesh) on 4 vCPUs (AMD EPYC).", "HSE06 single point with band energies (2 atoms, 6×6×6 k-mesh, bands at 3 k-points): 22 s on 16 vCPUs (Intel Xeon).", "HSE06 single point, 2 runs (cell with vacuum): 51 s (14 atoms, 6 k-points) and 2.9 min (20 atoms, 4 k-points) on 16 vCPUs (AMD EPYC).", "Together these used 17 vCPU-hours.", "These runs were for 5 cuts of its faces together."]}}